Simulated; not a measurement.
{"formula": "Y8CoAg2", "space_group": "Cm", "property": "magnetic ground state among collinear orders", "method": {"name": "r²SCAN", "program": "dft", "known_error": "On metals of V to Ni other than oxides and halides in our tests, it told rightly whether a magnet has a net moment or is an antiferromagnet in 82 of 96, made strong magnets' net moments 14% too large on average, and gave moments to 13 of 22 that have no magnetic order. Its competing phases and elements may have used any of our builds. Put on one zero, their energies agreed within 0.13 meV per atom in nine of ten, but about one magnetic run in fifty ended in another state."}, "notes": ["The moments are spins alone, and a site's is that within a sphere whose radius is about 0.4 of its atom's shortest bond.", "A label such as Y2 counts that element's sites, in the structure's order.", "Moments that are too large can reverse the polarisation's sign, as they do in iron.", "r²SCAN puts the magnetic metals Cr, Fe and Co too low in energy beside many of their compounds, so one that has been made can seem unstable, most of all where that element is among its competing phases.", "In our tests r²SCAN made most magnetic metals' net moments too large, a few by over half. A weak moment can be several times too large, and even a large one may not be real."], "caution": "Some of these results are doubtful; see the notes after them.", "structure": {"cell": {"a": 7.425, "b": 16.055, "c": 6.036, "beta": 121.98}, "sites": [["Y", "2a", 0, 0, 0], ["Y", "2a", 0.4688, 0, 0.6625], ["Y", "4b", -0.0025, 0.1113, 0.489], ["Y", "4b", 0.2343, 0.3029, 0.8089], ["Y", "4b", 0.4642, 0.114, 0.1493], ["Co", "2a", 0.7235, 0, 0.5089], ["Ag", "4b", 0.2267, 0.2196, 0.3093]], "relaxed_in": "r²SCAN", "starting_structure": "a calculated one from the Alexandria database"}, "values": {"magnetic_order": "ferromagnetic", "kind_of_order_is_decided_in_this_method": false, "net_moment_μB_per_formula_unit": 0.79, "magnetisation_T": 0.03, "site_moments_μB": {"Y2": 0.05, "Y3": 0.05, "Co": 0.11}, "spin_polarisation_at_fermi_level_percent": -4, "list_of_orders": [{"order": "parallel spins", "energy_meV_per_magnetic_atom": 0}, {"order": "no moments", "energy_meV_per_magnetic_atom": 44}]}, "ground_state": {"method": "r²SCAN", "program": "dft", "energy_above_hull_meV_per_atom": 92}, "notes_on_the_results": {"notes": ["By their coarse meshes of k-points, the list's energies can be several meV off.", "The polarisation is averaged over about 0.1 eV, and is negative since it favours the minority spin.", "The magnetic order is undecided, since no order with opposed spins was tried. The values are for parallel spins.", "This is the lowest state found from two collinear starts. The list's distances and energies, per Co, are from rougher runs with fewer k-points, on the structure relaxed from parallel spins. With the two compared states relaxed and with the full k-points, the best other state lies 40 meV per Co higher. Most of the moment lies outside the spheres of the atoms that count as magnetic, so these energies aren't couplings between those atoms' spins."]}}